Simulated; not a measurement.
{"formula": "ZnZrNb2O8", "space_group": "P2", "property": "point defect", "of": {"defect": "N on O's site", "site": ["O", "2e", 0.285, 0.8039, 0.8114]}, "method": {"name": "DD-RSH-CAM supercell at one k-point, with the atoms held where r²SCAN left them after a search in PBEsol, and corrected for its size", "program": "VASP 6.6.1, with our DFT code for the band gap and the permittivities, and pydefect 0.10.1 for the correction", "known_error": "Four deep acceptors' levels were 0.4 to 1.2 eV deeper than measured."}, "notes": ["The remaining notes are on the crystal's structure and ground state.", "In a wide-gap oxide of Ti, V, Nb, Ta, Mo or W, the gap in r²SCAN is typically 0 to 15% below the measured edge of absorption, by our tests."], "caution": "Some of these results are doubtful; see the notes after them.", "values": {"host_band_gap_eV": 5.82, "stable_charges": [3, 1, 0, -1], "further_charges_may_be_stable": true, "transition_levels": [{"charges": "+3/+1", "above_valence_band_eV": 2.52, "below_conduction_band_eV": 3.3}, {"charges": "+1/0", "above_valence_band_eV": 2.65, "below_conduction_band_eV": 3.17}, {"charges": "0/-1", "above_valence_band_eV": 2.77, "below_conduction_band_eV": 3.05}]}, "structure": {"cell": {"a": 4.822, "b": 5.733, "c": 5.06, "beta": 91.12}, "sites": [["Zn", "1a", 0, 0, 0], ["Zr", "1b", 0, 0.3766, 0.5], ["Nb", "1c", 0.5, 0.5244, 0], ["Nb", "1d", 0.5, 0.8899, 0.5], ["O", "2e", 0.233, 0.0843, 0.3406], ["O", "2e", 0.2424, 0.3191, 0.838], ["O", "2e", 0.2771, 0.5901, 0.3168], ["O", "2e", 0.285, 0.8039, 0.8114]], "relaxed_in": "r²SCAN", "starting_structure": "a calculated one from the Materials Project"}, "ground_state": {"method": "r²SCAN", "program": "our DFT code", "energy_above_hull_meV_per_atom": 17, "magnetic_order": "none"}, "notes_on_the_results": {"notes": ["Charges from +3 to −1 were calculated, in a supercell of 96 atoms whose images lie 11.2 Å apart. There, at one mean-value k-point, away from Γ, VASP relaxed 19 defect structures with PBEsol, and then, with r²SCAN, the best at each charge that the defect held. A relaxation stops, often at its first step in the second functional, once it is predicted to gain under 4 meV more in the first or 8 meV in the second, and that gain is counted. One that runs out of steps may have up to 50 meV left. The size correction (after Kumagai and Oba) uses a static permittivity of 22 to 45 by axis. Of three sites it is on the one that is lowest at a charge of −1, by 0.04 and 0.14 eV in PBEsol. Its other charges were started only there, and on another site its levels may differ. Of the four sites that O has, only three were calculated.", "VASP then ran DD-RSH-CAM on five of the defect's structures and on the perfect cell, with the atoms held. Those are the states that were stable in r²SCAN or might become so, and the hybrid hasn't tested any other charge. The valence-band top is the perfect cell's highest level, moved by r²SCAN's step from its k-point to the true top, and the gap of 5.8 eV is DD-RSH-CAM's by our DFT code. DD-RSH-CAM's share of exact exchange falls from 100% at short range to 20% at long range, which is the inverse of the crystal's electronic permittivity, and is half way between at 0.3 Å. Where a band edge is made of d levels whose shell isn't full, DD-RSH-CAM's gap can be far too wide: by 1 to 3 eV in the monoxides from MnO to NiO (Liu et al., 2020, J. Phys.: Condens. Matter 32, 015502). In our tests it is 0.7 eV too wide in TiO₂, whose shell is empty, and in LiCoO₂, whose cobalt has no moment, it is 6.5 eV where HSE06 gives 4.2.", "As the Fermi level rises through the gap, the defect's charge goes from +3 to +1, then 0, then −1. (+3/+1) lies 2.52 eV above the valence-band top and 3.30 eV below the conduction-band bottom. It takes more than one electron at once (negative U), and there the charge +2 lies 0.15 eV higher. (+1/0) lies 2.65 eV above the valence-band top and 3.17 eV below the conduction-band bottom. (0/−1) lies 2.77 eV above the valence-band top and 3.05 eV below the conduction-band bottom.", "Counting from the valence-band top, the study from r²SCAN's energies, in HSE06's gap of 4.9 eV, has (+3/+1) at 1.80 eV; (+1/0) at 1.90 eV; (0/−1) at 2.06 eV. That puts (+3/+1) 3.06 eV, (+1/0) 2.96 eV and (0/−1) 2.80 eV below HSE06's conduction-band bottom.", "At a charge of −1, it has 2 Nb at 1.96 to 2.00 Å and 1 Zn at 1.99 Å, where O had 2 Nb at 1.97 to 2.12 Å and 1 Zn at 2.03 Å. At a charge of 0, with one unpaired electron and 68% of the atoms' spin on one N, it has 1 Zn at 1.97 Å and 2 Nb at 2.07 to 2.15 Å, where O had 2 Nb at 1.97 to 2.12 Å and 1 Zn at 2.03 Å. At a charge of +1, it has 1 O at 1.50 Å, 1 Zn at 2.06 Å and 2 Nb at 2.12 to 2.16 Å, where O had 2 Nb at 1.97 to 2.12 Å and 1 Zn at 2.03 Å, and lies 0.7 Å off the site, and one O atom has moved 0.8 Å towards the defect's site. At a charge of +3, with two unpaired electrons and 64% of the atoms' spin on one N, it has 1 O at 1.26 Å and 1 Zn at 2.14 Å, where O had 2 Nb at 1.97 to 2.12 Å and 1 Zn at 2.03 Å (of which 2 Nb are now 2.71 to 2.75 Å away), and lies 0.9 Å off the site, and one O atom has moved 0.9 Å towards the defect's site.", "At a charge of +3, DD-RSH-CAM leaves a force of 1.2 eV/Å, net of any in the perfect cell, on an atom, so that state might gain up to some tenths of an eV by relaxing.", "No charge more positive than +3 was calculated, though it may reach one, so a level may be missing. Each charge's spin was chosen at a k-point that splits degenerate levels, and in PBEsol unless another came close there, so a higher one may be the true one. Only the nearest neighbours are listed, so longer bonds may be left out.", "The charge 0 is stable by only 0.06 eV, which is within this method's error, so it may not be stable at all."]}, "run_times": {"this_property": ["Our DFT code, r²SCAN DFPT permittivity and Born charges with their ground state (12 atoms, 72 k-points, further k-points of its own for the field's response): 11 s on 16 vCPUs (AMD EPYC).", "Our DFT code, RPA@r²SCAN dielectric matrix at one q-point with its ground state (12 atoms, 4 k-points, 1,255 empty bands, 150 eV screening cutoff): 21 s on 16 vCPUs (Intel Xeon).", "Our DFT code, DD-RSH-CAM single point (12 atoms, 40 k-points): 46 s on 16 vCPUs (Intel Xeon).", "Our DFT code, DD-RSH-CAM's screened stand-in single point with band energies (12 atoms, 40 k-points, bands at 6 k-points): 72 s on 16 vCPUs (Intel Xeon).", "Our DFT code, r²SCAN single point (12 atoms, 72 k-points): 16 s on 4 vCPUs (Intel Xeon Platinum 8259CL).", "Our DFT code, HSE06 single point with band energies (12 atoms, 40 k-points, bands at 6 k-points): 50 s on 16 vCPUs (AMD EPYC).", "Our DFT code, r²SCAN single point with band energies (12 atoms, 144 k-points, bands at 4 k-points): 14 s on 4 vCPUs (AMD EPYC).", "Our DFT code, r²SCAN DFPT Γ-point phonons, permittivity and Born charges with their ground state (12 atoms, 72 k-points, further k-points of its own for the field's response): 29 s on 16 vCPUs (AMD EPYC).", "pydefect, finite-size charge corrections, 24 runs: 1 to 3 s each on 4 vCPUs (AMD EPYC), summing to 55 s.", "Its runs, timed or not, include those on the perfect crystal, and the semilocal search for the defect's structures."]}}